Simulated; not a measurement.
{"formula": "ScAg2", "space_group": "I4/mmm", "property": "electric field gradients and quadrupole couplings", "method": {"name": "r²SCAN", "program": "dft", "known_error": "In our tests on 74 crystals, 83 quadrupole couplings of various elements lay typically 10% from the measured ones, and within 25% four times in five, though small ones can be far off."}, "notes": ["The gradients are for atoms at rest. Vzz is the tensor's principal value of largest size. A coupling is the size of eQVzz/h, for the isotope's tabulated quadrupole moment Q (Stone, IAEA, INDC(NDS)-0833, 2021)."], "caution": "Some of these results are doubtful; see the notes after them.", "values": {"sites": {"Sc": {"Vzz_1e21_V_per_m2": 0.71, "asymmetry": 0.0, "Vzz_axis": "along c (towards a neighbouring Ag)", "isotope": "45Sc", "quadrupole_coupling_size_MHz": 3.78, "highest_NQR_line_MHz": 0.809}, "Ag": {"Vzz_1e21_V_per_m2": -4.62, "asymmetry": 0.0}}}, "structure": {"cell": {"a": 3.535, "c": 8.911}, "sites": [["Sc", "2a", 0, 0, 0], ["Ag", "4e", 0, 0, 0.3331]], "relaxed_in": "r²SCAN", "starting_structure": "a calculated one from the Materials Project"}, "ground_state": {"method": "r²SCAN", "program": "dft", "energy_above_hull_meV_per_atom": 0, "magnetic_order": "none"}, "notes_on_the_results": {"notes": ["At Ag, a coarser mesh of k-points may change the gradient by up to a quarter, or by 0.04 × 10²¹ V/m² where it is small."]}, "run_times": {"this_property": ["r²SCAN single point with electric field gradients (3 atoms, 18,432 k-points): 6 s on 16 vCPUs (AMD EPYC).", "r²SCAN single point with electric field gradients (3 atoms, 6,912 k-points): 8 s on 4 vCPUs (AMD EPYC).", "Together these used 2.1 vCPU-minutes."]}}